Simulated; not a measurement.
{"formula": "MgHg4Te5", "space_group": "I-4m2", "property": "dielectric response", "method": {"name": "r²SCAN perturbation theory for the field, and r²SCAN+rVV10 finite displacements for the vibrations, at 0 K", "program": "dft", "known_error": "In our tests against measurements, in r²SCAN, electronic permittivities were typically 5% off (81 crystals)."}, "notes": ["The remaining notes are on the crystal's structure and ground state.", "With spin–orbit coupling a gap in r²SCAN+rVV10 is usually too narrow, so it needn't be nearer the real one than the gap without."], "caution": "Some of these results are doubtful; see the notes after them.", "structure": {"cell": {"a": 4.612, "c": 32.401}, "sites": [["Mg", "2a", 0, 0, 0], ["Hg", "4e", 0, 0, 0.1996], ["Hg", "4e", 0, 0, 0.401], ["Te", "2c", 0, 0.5, 0.25], ["Te", "4f", 0, 0.5, 0.0481], ["Te", "4f", 0, 0.5, 0.6493]], "relaxed_in": "r²SCAN+rVV10", "starting_structure": "a calculated one from the Materials Project"}, "values": {"static_permittivity": null, "electronic_permittivity": null, "ionic_permittivity": null, "refractive_index": null, "principal_refractive_indices": null, "birefringence": null, "reflectance_below_the_gap": null, "electronic_polarisability_Å3_per_formula_unit": null, "static_permittivity_tensor": null, "electronic_permittivity_tensor": null, "born_charges_e": null, "infrared_active_frequencies_cm-1": null, "permittivity_that_each_adds": null, "other_optical_frequencies_cm-1": null, "highest_polar_longitudinal_frequency_cm-1": null}, "ground_state": {"method": "r²SCAN+rVV10", "program": "dft", "energy_above_hull_meV_per_atom": 7, "magnetic_order": "none"}, "notes_on_the_results": {"notes": ["The numbers that follow are only as calculated, and are too unsure to count as results. In r²SCAN+rVV10 the least direct gap is only 0.10 eV, under our limit of 0.3 eV, below which the response to a field may not be converged.", "Electronic permittivity ε∞, with the ions held: 13.54 in the plane of a and b and 11.61 along c, with a mean of 12.90. Well below the gap and above the vibrations, the mean gives a refractive index of 3.591, and the birefringence is 0.272, with the lower index for a field along c. The least direct gap is only 0.10 eV in r²SCAN, whose gaps are usually too narrow, so the electronic permittivity and the figures that follow from it may be too large. In our tests r²SCAN's ε∞ was 7% above measurement in GaAs, but 29% in Cu₂O, whose band edge has d states.", "Born charges in e, as means over directions: Mg +2.12 (principal values +1.75, +1.75 and +2.86), Hg1 +2.83 (principal values +2.42, +3.00 and +3.08), Hg2 +2.95, Te1 −2.77 (principal values −2.97, −2.97 and −2.36), Te2 −2.73 (principal values −3.09, −2.89 and −2.21), Te3 −2.73 (principal values −2.90, −2.86 and −2.44).", "Static permittivity, with the ions free and the cell held: 21.0 in the plane of a and b and 17.2 along c, with a mean of 19.8. Of the 6.87 that the ions add to the mean permittivity, 3.29 comes from the vibration at 109 cm⁻¹ (kinetic energy 66% Te and 34% Hg), 1.25 from that at 35 cm⁻¹ (74% Te, 15% Mg and 12% Hg) and 1.01 from that at 99 cm⁻¹ (50% Te and 48% Hg). The polar vibrations' mean frequency, weighted by what each adds and taken over inverse squares, is 67 cm⁻¹. That leaves out those under 20 cm⁻¹, which together add only 0.10.", "Optical vibrations at Γ, without the longitudinal shift, run from 13 to 265 cm⁻¹, and number 27. The lowest optical vibration's kinetic energy is 78% Hg and 22% Te, and the highest one's 92% Mg. With the field that a long polar wave brings, the highest frequency in any direction is 274 cm⁻¹.", "The lowest frequency is too near zero to tell whether the crystal would distort, since for such a vibration a real one under 20 cm⁻¹ can't be told from an imaginary one.", "Spin–orbit coupling closes the gap in r²SCAN+rVV10, so these values, which leave it out, may be far off.", "The remaining notes are on the crystal's structure and ground state.", "In r²SCAN+rVV10, a gap as narrow as this crystal's is often half the real one, or less."]}, "run_times": {"this_property": ["r²SCAN+rVV10 finite-difference Γ-point phonons with their ground state (10 atoms, 128 k-points): 1.9 min on 16 vCPUs (AMD EPYC).", "r²SCAN DFPT permittivity and Born charges with their ground state (10 atoms, 128 k-points, 968-point k-mesh for the density and further k-points of its own for the field's response): 1.8 min on 16 vCPUs (AMD EPYC).", "Together these used 59 vCPU-minutes."]}}